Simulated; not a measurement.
{"formula": "Sr3CaSb2O9", "space_group": "P2_1/c", "property": "relaxed structure and formation energy", "method": {"name": "r²SCAN", "program": "dft", "known_error": "On oxides and halides in our tests, it missed measured formation enthalpies by 0.07 eV per atom and volumes by 1% on average. Its competing phases and elements may have used any of our builds. Put on one zero, their energies agreed within 0.13 meV per atom in nine of ten, but about one magnetic run in fifty ended in another state."}, "notes": ["A learned potential took the relaxation's first steps, and DFT finished it. No distortion of lower symmetry was looked for, except any that an order of spins or orbitals brings, so the crystal may be unstable against one.", "The values with spin–orbit coupling rest on a further run, with no atom moved. All the others leave it out.", "The hull is built from a list of measured and predicted phases of these elements, in the same method. Most of those were relaxed by a learned potential and then loosely by DFT, which in a few left the potential's cell as it was.", "A label such as Sr1 counts that element's sites, in the structure's order.", "The formation energy is relative to fcc Sr (ferromagnetic in r²SCAN, unlike the real metal; the moments lower that metal by about 8 meV per Sr atom), fcc Ca, rhombohedral Sb and O₂ molecules.", "Our list of phases has no other structure of this formula, so none was compared.", "The gap in r²SCAN is typically 20 to 30% too narrow, by our tests."], "structure": {"cell": {"a": 14.216, "b": 5.79, "c": 9.975, "beta": 90.1}, "sites": [["Sr", "4e", 0.0766, 0.0382, 0.333], ["Sr", "4e", 0.2526, 0.5309, 0.5054], ["Sr", "4e", 0.4186, 0.0306, 0.6668], ["Ca", "2a", 0, 0, 0], ["Ca", "2b", 0.5, 0, 0], ["Sb", "4e", 0.1679, 0.5046, 0.1713], ["Sb", "4e", 0.3314, 0.0053, 0.3378], ["O", "4e", 0.0695, 0.1945, 0.601], ["O", "4e", 0.0949, 0.7218, 0.6296], ["O", "4e", 0.1177, 0.0205, 0.8503], ["O", "4e", 0.2241, 0.5157, 0.9771], ["O", "4e", 0.2513, 0.2184, 0.2136], ["O", "4e", 0.2756, 0.7176, 0.2374], ["O", "4e", 0.3813, 0.2252, 0.9266], ["O", "4e", 0.4042, 0.7013, 0.95], ["O", "4e", 0.4291, 0.0158, 0.2023]], "relaxed_in": "r²SCAN", "before_relaxation": {"source": "a guess, made by putting other elements into another crystal's structure, and relaxing or resizing it with learned potentials", "space_group": "P2_1/c", "cell": {"a": 14.202, "b": 5.801, "c": 9.99, "beta": 90.14}, "sites": [["Sr", "4e", 0.0761, 0.0377, 0.3329], ["Sr", "4e", 0.2525, 0.5316, 0.5056], ["Sr", "4e", 0.4194, 0.0301, 0.6667], ["Ca", "2a", 0, 0, 0], ["Ca", "2b", 0.5, 0, 0], ["Sb", "4e", 0.168, 0.504, 0.1717], ["Sb", "4e", 0.3314, 0.0055, 0.3379], ["O", "4e", 0.0688, 0.1945, 0.6015], ["O", "4e", 0.0946, 0.722, 0.6302], ["O", "4e", 0.118, 0.0207, 0.851], ["O", "4e", 0.2236, 0.5169, 0.9767], ["O", "4e", 0.2508, 0.2161, 0.2128], ["O", "4e", 0.2766, 0.7158, 0.2371], ["O", "4e", 0.381, 0.2234, 0.9259], ["O", "4e", 0.405, 0.6995, 0.9508], ["O", "4e", 0.4298, 0.016, 0.2024]]}}, "values": {"formation_energy_eV_per_atom": -2.582, "energy_above_hull_meV_per_atom": 0, "cohesive_energy_eV_per_atom": 5.12, "band_gap_eV": 2.53, "gap_is_direct": false, "least_direct_gap_eV": 2.55, "density_g_per_cm3": 5.59, "volume_Å3_per_atom": 13.68, "magnetic_order": "none", "formation_energy_with_spin_orbit_eV_per_atom": -2.576, "band_gap_with_spin_orbit_eV": 2.53, "least_direct_gap_with_spin_orbit_eV": 2.54, "dimensions_of_bonding": 3, "is_polar": false, "nearest_neighbours_Å": {"Sb–O": 1.93, "Ca–O": 2.25, "Sr–O": 2.48}, "neighbours": {"Sr1": "10 O at 2.54 to 3.33 Å [2 more O at 3.49 to 3.52 Å]", "Sr2": "10 O at 2.48 to 3.20 Å [2 more O at 3.39 to 3.43 Å]", "Sr3": "9 O at 2.54 to 3.19 Å [2 more O at 3.36 to 3.41 Å]", "Ca1 and Ca2": "6 O at 2.25 to 2.27 Å [CaO₆ octahedron, angles 85 to 95°]", "Sb1 and Sb2": "6 O at 1.93 to 2.10 Å [SbO₆ octahedron]", "O1, O2 and O8": "1 Sb at 1.94 Å, 1 Ca at 2.26 to 2.27 Å and 3 Sr at 2.54 to 2.95 Å", "O3 and O9": "1 Sb at 1.93 to 1.94 Å, 1 Ca at 2.25 to 2.26 Å and 4 Sr (2 at 2.48 to 2.65 and 2 at 3.19 to 3.33 Å)", "O4": "2 Sb at 2.07 and 2.10 Å (154° apart) and 3 Sr (1 at 2.56, 1 at 2.67 and 1 at 3.20 Å)", "O5 and O6": "2 Sb at 2.07 to 2.10 Å (154° apart) and 3 Sr at 2.53 to 2.95 Å", "O7": "1 Sb at 1.93 Å, 1 Ca at 2.25 Å and 3 Sr (1 at 2.48, 1 at 2.83 and 1 at 2.88 Å)"}, "shortest_distances_of_other_pairs_Å": {"Sr–Ca": 3.33, "Sr–Sb": 3.38, "Sr–Sr": 3.98}, "lowest_mixture_of_other_formulas": [{"formula": "Sr2Sb2O7", "space_group": "Imma", "share_of_atoms": 0.55, "formation_energy_eV_per_atom": -2.335, "structure_is_from": "the Materials Project"}, {"formula": "Sr6Sb2O11", "space_group": "P1", "share_of_atoms": 0.317, "formation_energy_eV_per_atom": -2.655, "structure_is_by_analogy": true}, {"formula": "CaO", "space_group": "Fm-3m", "share_of_atoms": 0.133, "formation_energy_eV_per_atom": -3.219, "structure_is_from": "the Materials Project"}], "energy_above_that_mixture_meV_per_atom": -28}, "notes_on_the_results": {"notes": ["Through its 10 O, Sr1 shares faces with 2 Sr, 2 Ca and 2 Sb, edges with 4 Sr, 1 Ca and 3 Sb, and corners with 7 Sr. Through its 10 O, Sr2 shares faces with 2 Sr, 1 Ca and 3 Sb, edges with 4 Sr, 1 Ca and 3 Sb, and corners with 8 Sr. Through its 9 O, Sr3 shares faces with 2 Sr, 1 Ca and 1 Sb, edges with 4 Sr, 2 Ca and 4 Sb, and corners with 7 Sr. Through its 6 O, each Ca shares faces with 4 Sr, edges with 4 Sr, and corners with 6 Sb. Through its 6 O, each Sb shares faces with 3 Sr, edges with 5 Sr, and corners with 3 Ca and 3 Sb (Sb–O–Sb 154°).", "The relaxed crystal is itself among the listed phases, one built by analogy with a form of Sr₃CaRu₂O₉.", "No moments survive from a start with parallel spins.", "The band gap is indirect, from the zone-boundary point k = (0.5, 0, 0) to Γ. At their nearest, the two edges' k-points lie 0.22 Å⁻¹ apart. The least direct gap lies at Γ. Here k is in the reciprocal axes of the conventional cell."]}, "run_times": {"relaxation_and_ground_state": ["The learned potential PET-MAD, first guess at the structure, which DFT may not use (60 atoms): 20 s on 4 vCPUs (AMD EPYC).", "r²SCAN single point, 2 runs (60 atoms): 19 s (12 k-points, spin-polarised) and 24 s (48 k-points) on 16 vCPUs.", "r²SCAN single point (60 atoms, 8 k-points): 51 s on 4 vCPUs (Intel Xeon).", "r²SCAN relaxation (60 atoms, 12 k-points, 6 steps): 27 s on 16 vCPUs (Intel Xeon).", "r²SCAN single point with band energies, 2 runs (60 atoms, 12 k-points): 27 s (bands at 25 k-points) and 46 s (bands at 45 k-points) on 16 vCPUs (AMD EPYC).", "r²SCAN+SOC single point with band energies (60 atoms, 8 k-points, bands at 11 k-points): 65 s on 16 vCPUs (AMD EPYC).", "Together these used 60 vCPU-minutes."]}}